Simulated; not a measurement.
{"property": "capture of carriers at a defect's level", "host": "wurtzite AlN", "formula": "AlN", "space_group": "P6_3mc", "defect": "Be on a site of Al next to C on a site of N", "symbol": "Be_Al–C_N", "level": "(+2/+1)", "method": "Every value is calculated by DFT, and not measured, in our plane-wave PAW DFT code. Each is under its method's name: the screened hybrid HSE06; DD-r²SCAN, which is r²SCAN with a share of 1/ε∞ = 0.236 of unscreened exact exchange; the middle-range hybrid HISS; or plain r²SCAN, whose gap is too narrow. The cell has 160 sites, on r²SCAN's lattice, with one mean-value k-point and smooth cutoffs centred on 480 eV (HSE06 and HISS) and 510 eV (DD-r²SCAN and r²SCAN). Each charge's start came from a search of many sites, shapes and spins in r²SCAN and HSE06, on an earlier build. HSE06 relaxed those starts. To find two states that a downhill path joins, one charge's structure is then given the other charge and relaxed. Each method relaxed both states at those spins, and followed each along the line through the minima, with closed shells kept unpolarised. Lower electronic states were searched for at both minima's structures, and not at the other points. The points take a looser SCF tolerance than the default, which moved a test's energy by under 0.2 meV. Where the carrier leaves its orbital on the defect, the difference of the two curves is extended as a straight line. Levels have Kumagai and Oba's correction (Phys. Rev. B 89, 195205), and count from that method's own band edges. The ions beyond the cell are added, as a second vibration that a point charge displaces, to the relaxation energies, Huang–Rhys factors, light, barriers and cross-sections. Cross-sections follow Alkauskas, Yan and Van de Walle (Phys. Rev. B 90, 075202), on each method's anharmonic curves. All take HSE06's electron–phonon coupling with the bands within 26 meV of the edge, uncorrected for the cell's charge, and a point charge's Sommerfeld factor at HSE06's harmonic mean mass. That analysis is by our own code. There is no spin–orbit coupling, dispersion term, vibrational entropy or narrowing of the gap by vibrations.", "lab_check": {"result": "This kind missed most of the marks that were set before it was compared with measurements. Only its levels passed. The figures are HSE06's, mostly for Si, Ge and GaN, and no gate oxide or silicon nitride was checked.", "levels": "Passed in HSE06 and DD-r²SCAN, and missed in the other two. 55 of 57 were found, and missed by 0.13 eV on average (10% of the gap), and by up to 0.67. DD-r²SCAN's missed by 0.13, HISS's by 0.18 and r²SCAN's by 0.28. Differences within a host missed by 0.14 eV, which is 90% of their mean size, though those over 0.2 eV had the right sign in 93% of pairs. The only three in oxides (Ga₂O₃ and ZnO) were all about 0.4 eV too shallow (34 to 71% of their depth). HSE06's gaps of GaN and AlN are 8% too narrow, and the other hybrids' 5 to 16% too wide. Oxides' gaps may be further off.", "relaxation_energies": "Missed. 20 were too large by 0.17 eV on average (53% of the measured mean), as an offset and not a factor, and the other hybrids' were larger still. In GaN about 0.07 eV of that comes from how the measured ones are defined. Changes within a host were good to 28%, and those over 0.1 eV had the right sign in 96% of pairs. Ten phonon energies were 37% too low, largely as they leave out the ions beyond the cell.", "light": "Missed. All 16 energies were too low, by 0.45 eV on average (17%; DD-r²SCAN's missed by 12% and HISS's by 11%) and by up to 1.3 in ZnO, though changes over 0.2 eV within a host all had the right sign. Ten widths in GaN were within 11% on average, but their order was unreliable.", "cross_sections": "Missed badly. 30 of 44 got a value. The 16 that release under three times their relaxation energy were off by a median factor of 10, and by up to 10⁵. The other 14 were off by a median factor of about 6,000, and by up to 10¹⁰ or more, nearly all too low, as were all 7 at attractive centres.", "barriers": "Missed. The cross-sections' own had a value for only 11, which missed by 0.02 eV on average, or as much as their size. Of the 16 classical barriers on the curves, 8 were under 0.1 eV, and the rest were 0.12 to 2.3 eV. So a high barrier or a small cross-section here doesn't show that the real capture is slow."}, "known_error": "A random sample, of 69 levels of 25 defects, was repeated in HSE06 in a cell about twice as large, at one k-point. In gaps over 2 eV the levels moved by 0.3% of the gap on average, the relaxation energies by 1.5% of their mean and the barriers by 5% of theirs. In narrower gaps those were 1.3%, 7% and 27%, the last mostly in a few cases. Cross-sections typically moved under twofold, but at worst by over 10⁵ (in Ge). By the later, fuller set of those repeats, about one in nine distances between the minima, and one in seven Huang–Rhys factors, moved by 10% or more. Searching 26 crossings in all coordinates changed their barriers by about 20% of their mean, and lowered 5 by over 0.1 eV. In a small cell, VASP's HSE06 repeated 172 sums of the two relaxation energies to 0.3% of their mean in the wider gaps, and to 0.5% in the narrower. In one more it ended in another electronic state, and was 55% higher. A barrier that rests on an extended curve is rough. Searching 61 defects again, with three times the random moves, found a lower state at 7 of their 183 stable charges (4%).", "definitions": "Q is the mass-weighted distance along the straight line from the higher charge's minimum (x = 0) to the lower's (x = 1). A charge's relaxation energy is its energy at the other's structure above its own minimum. Its phonon energy is from the cell's curvature along Q about that minimum, and its Huang–Rhys factor counts the phonons in its relaxation. A barrier on the curves is the least classical energy at which the two states meet, with the carrier at its band's edge. Tunnelling or a crossing off the line can make a real activation energy far lower, and a repulsive centre's field adds to it. Marcus's is (released − λ)²/4λ, for the mean relaxation energy λ, where the two are within twofold. A capture is inverted if it releases more than the final charge's relaxation energy. Light's energies are vertical ones, between the level and that band's edge. They're given where they lie in the gap and both charges keep the carrier on the defect, and don't show that it glows. A width is at half height, for a Gaussian. It takes one vibration along the line for all those in the cell, and so is narrower than they would give wherever soft and stiff ones both take part. A cross-section is for direct capture by many phonons alone, into one final structure, and is the coefficient over √(3kT/m), with the density-of-states mass. It leaves out capture through excited or hydrogen-like states, other vibrations, Auger capture and light, so a real one can be far larger. The carrier is taken to be in its band, though many oxides trap holes by themselves. A host's atom between the sites, with an empty site beside it, has sometimes just swung aside by about 1 Å, with its bonds whole. A small v is a vacancy.", "notes_with_values_in_HSE06_unless_they_name_another_method": ["Some of these results are doubtful; see the notes after them."], "band_gap_eV": {"HSE06": 5.59, "DD-r²SCAN": 6.65, "HISS": 6.62, "r²SCAN": 4.91}, "level_above_valence_band_eV": {"HSE06": 2.21, "DD-r²SCAN": 2.63, "HISS": 2.6, "r²SCAN": 1.62}, "distance_between_the_minima_u½Å": {"HSE06": 2.01, "DD-r²SCAN": 1.98, "HISS": 1.95, "r²SCAN": 2.0}, "longest_move_of_an_atom_Å": {"HSE06": 0.31, "DD-r²SCAN": 0.29, "HISS": 0.24, "r²SCAN": 0.36}, "part_of_each_relaxation_energy_from_ions_beyond_the_cell_eV": 0.2, "states": [{"charge": 2, "net_spin_μB": 0, "structure_in_HSE06": "One Be lies 0.58 Å from a 4-fold site of Al, with 1 C at 1.65 Å and 2 N at 1.65 to 1.66 Å. One C lies 0.83 Å from a 4-fold site of N, with 1 N at 1.19 Å and 1 Be at 1.65 Å. A 4-fold site of N is empty, 2.05 Å from the Be and 2.36 Å from the C. Those two atoms are 1.65 Å apart.", "relaxation_energy_eV": {"HSE06": 1.14, "DD-r²SCAN": 1.16, "HISS": 1.16, "r²SCAN": 1.12}, "phonon_energy_meV": {"HSE06": 43, "DD-r²SCAN": 44, "HISS": 45, "r²SCAN": 44}, "Huang_Rhys_factor": {"HSE06": 23.0, "DD-r²SCAN": 24.0, "HISS": 23.0, "r²SCAN": 23.0}}, {"charge": 1, "net_spin_μB": 1, "structure_in_HSE06": "One Be lies 0.59 Å from a 4-fold site of Al, with 2 N at 1.63 to 1.66 Å and 1 C at 1.65 Å. One C lies 0.96 Å from a 4-fold site of N, with 1 N at 1.27 Å, 1 Be at 1.65 Å and 1 Al at 2.30 Å. A 4-fold site of N is empty, 2.17 Å from the Be and 2.19 Å from the C. Those two atoms are 1.65 Å apart.", "relaxation_energy_eV": {"HSE06": 1.07, "DD-r²SCAN": 1.12, "HISS": 1.2, "r²SCAN": 0.98}, "phonon_energy_meV": {"HSE06": 47, "DD-r²SCAN": 49, "HISS": 51, "r²SCAN": 47}, "Huang_Rhys_factor": {"HSE06": 20.0, "DD-r²SCAN": 20.0, "HISS": 21.0, "r²SCAN": 18.0}}], "electron_capture": {"reaction": "Be_Al–C_N(+2) + e⁻ → Be_Al–C_N(+1)", "centre": "attractive", "energy_released_eV": {"HSE06": 3.38, "DD-r²SCAN": 4.02, "HISS": 4.02, "r²SCAN": 3.28}, "barrier_rests_on_an_extended_curve_in": "DD-r²SCAN and HISS", "barrier_on_the_curves_eV": {"HSE06": "not found, as too few points count", "DD-r²SCAN": "over 2.5", "HISS": "over 2.5", "r²SCAN": "not found, as too few points count"}, "Marcus's_barrier_eV": {"HSE06": 1.18, "DD-r²SCAN": 1.82, "HISS": 1.71, "r²SCAN": 1.2}, "emitted_light_eV": {"HSE06": 2.32, "DD-r²SCAN": 2.9, "HISS": 2.82, "r²SCAN": 2.31}, "its_width_at_0_K_eV": {"HSE06": 0.53, "DD-r²SCAN": 0.55, "HISS": 0.59, "r²SCAN": 0.49}, "absorbed_light_that_frees_the_carrier_eV": {"HSE06": 4.52, "DD-r²SCAN": 5.18, "HISS": 5.18, "r²SCAN": 4.4}, "doubts_on_the_cross_section": "An attractive centre often captures much faster through its hydrogen-like states.", "direct_multiphonon_cross_section_at_300_K_cm²": {"DD-r²SCAN": "under 1e-24", "HISS": "under 1e-24"}, "in_HSE06": {"coupling_eV_per_u½Å": 0.063, "coupling_taken_at": "Be_Al–C_N(+1)", "Sommerfeld_factor_at_300_K": 22.0}}, "hole_capture": {"reaction": "Be_Al–C_N(+1) + h⁺ → Be_Al–C_N(+2)", "centre": "repulsive", "energy_released_eV": {"HSE06": 2.21, "DD-r²SCAN": 2.63, "HISS": 2.6, "r²SCAN": 1.62}, "barrier_on_the_curves_eV": {"r²SCAN": 0.07}, "Marcus's_barrier_eV": {"HSE06": 0.28, "DD-r²SCAN": 0.49, "HISS": 0.43, "r²SCAN": 0.08}, "emitted_light_eV": {"HSE06": 1.07, "DD-r²SCAN": 1.47, "HISS": 1.44, "r²SCAN": 0.51}, "its_width_at_0_K_eV": {"HSE06": 0.58, "DD-r²SCAN": 0.59, "HISS": 0.59}, "absorbed_light_that_frees_the_carrier_eV": {"HSE06": 3.28, "DD-r²SCAN": 3.75, "HISS": 3.8, "r²SCAN": 2.6}, "doubts_on_the_cross_section": "With the coupling at Be_Al–C_N(+1) instead, HSE06 gives 3.1e-22 cm².", "direct_multiphonon_cross_section_at_300_K_cm²": {"HSE06": 4.5e-21, "DD-r²SCAN": 5e-23, "HISS": 6e-23, "r²SCAN": 4.2e-19}, "its_range_among_the_hybrids_in_decades": 2.0, "in_HSE06": {"coupling_eV_per_u½Å": 0.013, "coupling_taken_at": "Be_Al–C_N(+2)", "Sommerfeld_factor_at_300_K": 0.0011, "coefficient_at_300_K_cm³_per_s": 4.2e-14, "cross_section_cm²": {"150 K": 2.8e-22, "450 K": 2.6e-20}, "its_activation_energy_near_300_K_eV": 0.11}}, "agreement_between_methods": {"the_level_lies": {"in the gap's lower half": "HSE06, DD-r²SCAN, HISS and r²SCAN"}, "the_lower_barrier_on_the_curves_is": {"the hole's": "DD-r²SCAN and HISS"}, "the_electron's_capture_is": {"inverted": "HSE06, DD-r²SCAN, HISS and r²SCAN"}, "the_hole's_capture_is": {"inverted": "HSE06, DD-r²SCAN, HISS and r²SCAN"}, "range_of_λ_among_the_hybrids_as_percent_of_its_mean": 7}, "atoms_in_HSE06": {"orbital_that_takes_the_carrier": "By Löwdin's projections at x = 0.5 and one k-point, which can make like atoms differ, it has 48% on C1 (mostly p), 17% on N1 (mostly p) and 6% on Al2 (mostly p), and 2% on the half of the atoms that is furthest from the defect.", "bonds_and_near_distances_that_change_most_Å_from_+2_to_+1": ["Al4–C1 2.555 → 2.299", "Al5–N1 2.206 → 2.033", "N1–Al6 2.083 → 1.958", "Al4–N1 2.047 → 1.962", "N1–C1 1.186 → 1.269", "Al7–N4 1.960 → 1.926"], "columns": "atom | place at x = 0, in Å from the defect's middle | move to x = 1, in Å | moments at x = 0 and 1, in μB", "nearest_atoms": ["Be1 | -0.71 -0.32 0.55 | -0.11 0.08 0.03 | 0.00 0.05", "C1 | -0.36 1.10 -0.22 | 0.28 -0.03 0.13 | 0.00 0.45", "N1 | -0.44 2.25 -0.51 | -0.02 -0.02 0.05 | 0.00 0.18", "N2 | -2.04 -0.84 -0.29 | -0.03 0.00 0.01 | 0.00 0.03", "N3 | -0.51 0.06 2.16 | -0.03 -0.01 0.04 | 0.00 0.00", "Al1 | 2.64 0.12 0.25 | -0.06 0.00 -0.04 | 0.00 0.02", "Al2 | 1.08 -2.62 0.26 | 0.02 0.04 -0.03 | 0.00 0.02", "Al3 | 1.08 -0.79 -2.29 | 0.01 -0.01 0.07 | 0.00 0.01", "Al4 | 1.29 2.98 0.32 | -0.06 -0.05 -0.04 | 0.00 0.05", "Al5 | -0.48 1.95 -2.69 | 0.00 0.01 0.22 | 0.00 0.01", "Al6 | -2.22 2.96 0.31 | 0.07 -0.05 -0.04 | 0.00 0.03", "N4 | -0.48 1.92 -5.23 | 0.00 0.00 -0.05 | 0.00 0.00", "Al7 | -0.48 1.91 -7.19 | -0.01 0.00 -0.01 | 0.00 0.00"]}, "curves_in_HSE06": {"columns": "x | Q in u½Å | the cell's energy in eV above its own minimum, of Be_Al–C_N(+2) | of Be_Al–C_N(+1). Brackets mark a point that the curve leaves out, as one charge's electrons are changing their state there or before it, and a dash one that wasn't obtained.", "points": ["-1.73 | -3.47 | 2.612 | –", "-1.27 | -2.56 | 1.405 | (3.432)", "-0.83 | -1.66 | 0.595 | 2.429", "-0.39 | -0.78 | 0.135 | 1.535", "0.00 | 0.00 | 0.000 | 0.867", "0.25 | 0.50 | 0.057 | 0.520", "0.50 | 1.01 | 0.231 | 0.247", "0.75 | 1.51 | 0.525 | 0.066", "1.00 | 2.01 | 0.938 | 0.000", "1.37 | 2.76 | 1.766 | 0.159", "1.72 | 3.45 | 2.751 | 0.606", "2.08 | 4.19 | (3.912) | 1.390", "2.49 | 5.01 | – | 2.592"]}, "host_crystal": {"primitive_cell_Å": ["3.1071 0.0000 0.0000", "-1.5536 2.6908 0.0000", "0.0000 0.0000 4.9789"], "supercell_matrix": [[-4, 0, 0], [1, -2, 2], [2, 5, 0]], "nearest_image_Å": 12.4, "means_over_directions_in_r²SCAN": {"optical_permittivity": 4.24, "static_permittivity": 8.23, "mean_longitudinal_optical_phonon_meV": 113}, "masses_of_one_band_and_valley_in_HSE06": {"electron": {"density_of_states": 0.3, "harmonic_mean": 0.3}, "hole": {"density_of_states": 1.6, "harmonic_mean": 0.64}}}, "notes_on_the_results": {"notes_with_values_in_HSE06_unless_they_name_another_method": ["Be_Al–C_N(+2) is never the lowest charge (a negative U), by at least 0.06 eV: +4 and 0 are equal at 1.06 eV from the valence band's edge.", "In the search for starts Be_Al–C_N(+2) had another spin within 0.1 eV, so its spin is undecided.", "In r²SCAN the search's lowest Be_Al–C_N(+2) had a net spin of 2 μB, but that method's values here are at HSE06's spin.", "This Be_Al–C_N(+1) lies 0.98 eV above the lowest that was found at that charge, and so is metastable. The level between the two charges' lowest states is at 1.23 eV from the valence band's edge.", "Be_Al–C_N(+1) is never the lowest charge (a negative U), by at least 0.23 eV: +4 and 0 are equal at 1.06 eV from the valence band's edge."]}, "run_times": ["HSE06 relaxation and search for lower electronic states in our DFT code, 4 runs (160 atoms): 20 to 32 s each on one H100.", "HSE06 in our DFT code: both charges' relaxations, the points of both curves, and the searches for lower electronic states (160 atoms): 152 s on one H100.", "HSE06 relaxation of the perfect supercell, and band edges in the primitive cell, in our DFT code (160 atoms): 16 s on one H200.", "HSE06 electron–phonon couplings with the band edges in our DFT code (160 atoms): 117 s on one H100.", "DD-r²SCAN in our DFT code: both charges' relaxations, the points of both curves, and the searches for lower electronic states (160 atoms): 222 s on one H100.", "DD-r²SCAN relaxation of the perfect supercell, and band edges in the primitive cell, in our DFT code (160 atoms): 17 s on one H200.", "HISS in our DFT code: both charges' relaxations, the points of both curves, and the searches for lower electronic states (160 atoms): 222 s on one H100.", "HISS relaxation of the perfect supercell, and band edges in the primitive cell, in our DFT code (160 atoms): 34 s on one H200.", "r²SCAN in our DFT code: both charges' relaxations, the points of both curves, and the searches for lower electronic states (160 atoms): 570 s on 32 vCPUs (Intel Xeon 6975P-C).", "r²SCAN relaxation of the perfect supercell, and band edges in the primitive cell, in our DFT code (160 atoms): 12 s on one H200."]}